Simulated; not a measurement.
{"formula": "Ba2YCu4O8", "space_group": "Cmmm", "property": "the elastic constants, and the bulk, shear and Young's moduli, in a hybrid", "method": {"name": "small strains in a hybrid, starting from the crystal as relaxed in r²SCAN0", "program": "dft", "run_in": "r²SCAN0", "as_run": ["The DFT code strained the relaxed crystal in r²SCAN0. Its stresses aren't corrected for its coarse k-mesh, since we make no such correction for a magnetic insulator."], "by_quantity": ["bulk modulus: r²SCAN0, Hill's mean"], "in_general": "The crystal is strained slightly along each independent direction, in the hybrid that relaxed it and its own magnetic order. Each cell's atoms are relaxed on a coarse k-mesh, and r²SCAN's change of stress on a fine one corrects for that, except in a magnetic or correlated insulator, or where a strain nearly closes r²SCAN's gap. The moduli are Hill's means at 0 K. The DFT code relaxes the crystal and each strained cell's atoms, and gives the stresses. Our own scripts combine them and fit the constants."}, "notes": ["The DFT code strained the relaxed crystal in r²SCAN0. Its stresses aren't corrected for its coarse k-mesh, since we make no such correction for a magnetic insulator."], "caution": "Some of these results are doubtful; see the notes after them.", "values": {"bulk_modulus_in_GPa": 123, "shear_modulus_in_GPa": 46, "Young's_modulus_in_GPa": 123}, "structure": {"cell": {"a": 3.837, "b": 27.291, "c": 3.847}, "sites": [["Ba", "4i", 0, 0.1323, 0], ["Y", "2a", 0, 0, 0], ["Cu", "4j", 0, 0.2868, 0.5], ["Cu", "4j", 0, 0.4405, 0.5], ["O", "4i", 0, 0.4477, 0], ["O", "4j", 0, 0.052, 0.5], ["O", "4j", 0, 0.2191, 0.5], ["O", "4j", 0, 0.3527, 0.5]], "relaxed_in": "r²SCAN0", "starting_structure": "a measured one from the Crystallography Open Database"}, "notes_on_the_results": {"notes": ["Elastic constants in GPa (atoms relaxed under strains of about 1%, x along a and y in the plane of a and b, averaged over magnetic domains): C₁₁ = 297, C₁₂ = 74.5, C₁₃ = 111, C₂₂ = 166, C₂₃ = 55.1, C₃₃ = 218, C₄₄ = 8.8, C₅₅ = 92.8, C₆₆ = 64.1.", "A polycrystal, by Hill's mean: bulk modulus 123 GPa, shear modulus 46.1 GPa, Young's modulus 123 GPa, Poisson's ratio 0.33. The crystal is so anisotropic that the mean is only a rough guide, since Reuss's and Voigt's bounds put the shear modulus between 29.7 and 62.5 GPa."]}, "run_times": {"this_calculation": ["r²SCAN0 relaxation in a fixed cell for the elastic constants, 9 runs (30 atoms, 18 k-points, spin-polarised): from 3.3 min (7 steps) to 9.1 min (5 steps) on 16 vCPUs, summing to 52 min."]}}